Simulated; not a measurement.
{"series": "Capture at the (+1/0) level of Al_Zn in crystalline InGaZnO₄, with Ga and Zn ordered in rows, alone and with a neighbouring defect", "what_changes": "the neighbour", "about": "These values are gathered from the members' own records, and the series may have further members that aren't given here. A pair of members is compared in the methods that have both. The methods disagree on it if two put it in opposite orders, each by more than any stated margin, and it's otherwise too close to tell if one is within that margin. Signs are counted likewise. A percentage is null where the mean size is within the margin. Agreement between methods doesn't show that they're right.", "quantities": [{"quantity": "the level above the valence band, in eV", "methods_and_checks": ["DFT, in supercells of 120 to 224 sites, with the screened hybrid HSE06, r²SCAN with 1/ε∞ of exact exchange (DD-r²SCAN), the middle-range hybrid HISS and plain r²SCAN. Each has its own band edges and its own curves, along the line between the two charges' minima. A small v is a vacancy. HSE06's levels passed their lab check, missing 55 measured ones, mostly in Si, Ge and GaN, by 0.13 eV on average (10% of the gap), while HISS's and r²SCAN's failed it. HSE06's differences within a host missed by 0.14 eV, nearly their own mean size, its only three in oxides were about 0.4 eV too shallow, and no gate oxide or silicon nitride was checked."], "members": [{"member": "Al_Zn–v_Ga", "note": "0 is never the stable charge. Its own record has further notes.", "HSE06": 1.64, "DD-r²SCAN": 2.21, "HISS": 2.18, "r²SCAN": 0.61}, {"member": "Al_Zn–Li_Zn", "DD-r²SCAN": 0.91, "HISS": 0.8}, {"member": "Al_Zn–F_i", "note": "Its own record has further notes. It's outside the gap in r²SCAN. The search for starts, in HSE06 or r²SCAN, met a state well under its own lowest Al_Zn–F_i(+1), at this charge or another, in which the host had rearranged further or another defect had formed. That state wasn't taken as a start.", "HSE06": 0.51, "DD-r²SCAN": 1.15, "HISS": 1.06}]}, {"quantity": "the mean of the two charges' relaxation energies, in eV", "methods_and_checks": ["DFT, in supercells of 120 to 224 sites, with the screened hybrid HSE06, r²SCAN with 1/ε∞ of exact exchange (DD-r²SCAN), the middle-range hybrid HISS and plain r²SCAN. Each has its own band edges and its own curves, along the line between the two charges' minima. A small v is a vacancy. These missed their lab check: 20 in HSE06, mostly in GaN, were too large by 0.17 eV on average (53% of their mean), as an offset and not a factor, though changes within a host were good to 28%."], "members": [{"member": "Al_Zn–v_Ga", "note": "0 is never the stable charge. Its own record has further notes. r²SCAN's rests on an extended curve.", "HSE06": 1.46, "DD-r²SCAN": 1.55, "HISS": 1.62, "r²SCAN": 1.12}, {"member": "Al_Zn–Li_Zn", "note": "HSE06's, DD-r²SCAN's and HISS's rest on an extended curve.", "HSE06": 1.34, "DD-r²SCAN": 1.47, "HISS": 1.59}, {"member": "Al_Zn–F_i", "note": "Its own record has further notes. HSE06's rests on an extended curve.", "HSE06": 1.46, "DD-r²SCAN": 1.39, "HISS": 1.51}], "agreement": {"margin": 0.03, "all methods": {"on_each_member's_sign": {"agree": 3, "disagree": 0}, "on_each_pair's_order": {"agree": 0, "disagree": 1, "too_close_to_tell": 2}}, "DD-r²SCAN against HSE06": {"on_each_member's_sign": {"agree": 3, "disagree": 0}, "on_each_pair's_order": {"agree": 1, "disagree": 1, "too_close_to_tell": 1}, "mean_difference": 0.05, "mean_absolute_difference_as_percent_of_the_mean_size": 6.8, "mean_absolute_difference_in_changes_between_members_as_percent_of_their_mean_size": 166.7}, "HISS against HSE06": {"on_each_member's_sign": {"agree": 3, "disagree": 0}, "on_each_pair's_order": {"agree": 0, "disagree": 1, "too_close_to_tell": 2}, "mean_difference": 0.153, "mean_absolute_difference_as_percent_of_the_mean_size": 10.8, "mean_absolute_difference_in_changes_between_members_as_percent_of_their_mean_size": 166.7}}}, {"quantity": "the classical barrier to capturing an electron, in eV, where the level is in the gap and the curves give one under 2.5", "methods_and_checks": ["DFT, in supercells of 120 to 224 sites, with the screened hybrid HSE06, r²SCAN with 1/ε∞ of exact exchange (DD-r²SCAN), the middle-range hybrid HISS and plain r²SCAN. Each has its own band edges and its own curves, along the line between the two charges' minima. A small v is a vacancy. These missed their lab check: half of 16 in HSE06 were 0.12 to 2.3 eV where the measured activation energy is under 0.09, so a high one doesn't show that the real capture is slow."], "members": [{"member": "Al_Zn–v_Ga", "note": "0 is never the stable charge. Its own record has further notes.", "HSE06": 0.0, "DD-r²SCAN": 0.01, "HISS": 0.01, "r²SCAN": 0.01}, {"member": "Al_Zn–Li_Zn"}, {"member": "Al_Zn–F_i", "note": "Its own record has further notes."}]}, {"quantity": "the classical barrier to capturing a hole, in eV, where the level is in the gap and the curves give one under 2.5", "methods_and_checks": ["DFT, in supercells of 120 to 224 sites, with the screened hybrid HSE06, r²SCAN with 1/ε∞ of exact exchange (DD-r²SCAN), the middle-range hybrid HISS and plain r²SCAN. Each has its own band edges and its own curves, along the line between the two charges' minima. A small v is a vacancy. These missed their lab check: half of 16 in HSE06 were 0.12 to 2.3 eV where the measured activation energy is under 0.09, so a high one doesn't show that the real capture is slow."], "members": [{"member": "Al_Zn–v_Ga", "note": "0 is never the stable charge. Its own record has further notes. HSE06's, DD-r²SCAN's, HISS's and r²SCAN's rest on an extended curve.", "HSE06": 0.01, "HISS": 0.07, "r²SCAN": 0.03}, {"member": "Al_Zn–Li_Zn", "note": "HSE06's, DD-r²SCAN's and HISS's rest on an extended curve.", "DD-r²SCAN": 0.06}, {"member": "Al_Zn–F_i", "note": "Its own record has further notes. HSE06's, DD-r²SCAN's and HISS's rest on an extended curve.", "DD-r²SCAN": 0.02, "HISS": 0.04}]}]}